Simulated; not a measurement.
{"formula": "NiPd5", "space_group": "P4/mmm", "property": "surface energy and work function", "of": {"face": "(1 0 0)", "terminations": ["NiPd2, with 3 Pd at 1.37 Å beneath it as cut", "3 Pd, with NiPd2 at 1.37 Å beneath it as cut"]}, "method": {"name": "r²SCAN on a slab", "program": "dft", "known_error": "In our r²SCAN tests on four faces of Fe and Ni, work functions were 0.25 to 1.0 eV too low, and Fe's mean surface energy matched measurement; other magnets' are untested."}, "notes": ["The slab was started in the crystal's magnetic order, and no other was tried at the face.", "The surface stress is rough: in our test on one face of a metal, it went from 0.8 to 1.9 N/m with the mesh and the thickness.", "The moments are sizes, for each element's outermost atoms, however deep those lie. Each is within a sphere whose radius is about 0.4 of its atom's shortest bond, so a change in that bond at the face changes the value by that alone.", "The cut breaks 41.7 Pd–Pd (2.75 to 2.79 Å), 12.8 Ni–Pd (2.57 Å) and 3.2 Ni–Ni (2.75 Å) bonds per nm², for the two new faces together.", "The slab's two sides differ, so its energy and stress are their means, and any pair of numbers is in the order of the terminations.", "The slab is bare and stoichiometric. A learned potential (PET-OMat) chose its cut and starting positions, from which r²SCAN relaxed it, with its middle held. A reconstruction may have been missed, and no other thickness was tried.", "The remaining notes are on the crystal's structure and ground state.", "r²SCAN can give a metal moments that are too large, or that the real one lacks, and can choose the wrong order."], "structure": {"cell": {"a": 2.748, "c": 11.352}, "sites": [["Ni", "1a", 0, 0, 0], ["Pd", "1d", 0.5, 0.5, 0.5], ["Pd", "2g", 0, 0, 0.3253], ["Pd", "2h", 0.5, 0.5, 0.1484]], "relaxed_in": "r²SCAN", "starting_structure": "a calculated one from the Alexandria database", "slab": {"atoms": 24, "thickness_A": 11.0, "surface_cell": {"a": 2.75, "b": 11.35, "gamma": 90.0}}}, "values": {"mean_surface_energy_J_per_m2": 1.84, "work_function_eV": [4.52, 4.64], "mean_tensile_surface_stress_averaged_over_directions_N_per_m": 1.1, "outer_atoms_move_out_from_slab_middle_A": [{"Ni": -0.27, "Pd": -0.07}, {"Pd": -0.06}], "moment_within_spheres_of_topmost_atoms_μB": [{"Ni": 1.2, "Pd": 0.36}, {"Ni": 1.19, "Pd": 0.36}], "their_moment_within_spheres_in_the_crystal_μB": [{"Ni": 1.11, "Pd": 0.31}, {"Ni": 1.11, "Pd": 0.37}]}, "ground_state": {"method": "r²SCAN", "program": "dft", "energy_above_hull_meV_per_atom": 2, "magnetic_order": "ferromagnetic"}, "notes_on_the_results": {"notes": ["Another cut of this face gives 1.81 J/m².", "Another cut of this face gives 1.82 J/m²."]}, "run_times": {"this_property": ["The learned potential PET-OMat, first guess at the structure, which DFT may not use (6 atoms): 15 s on 4 vCPUs (AMD EPYC).", "The learned potential PET-OMat, screening and relaxations of candidate slabs, 3 runs (at most 96 atoms): from 21 s (1 face) to 4.8 min (14 faces) on 16 vCPUs, summing to 6.8 min.", "r²SCAN relaxation in a fixed cell, 6 runs (spin-polarised, cell with vacuum): from 14 s (6 atoms, 196 k-points, 4 steps) to 14 min (48 atoms, 28 k-points, 8 steps) on 16 vCPUs (AMD EPYC), summing to 22 min.", "r²SCAN single point, 8 runs (spin-polarised): from 17 s (6 atoms, 2,400 k-points) to 6.6 min (48 atoms, 60 k-points, cell with vacuum) on 16 vCPUs (AMD EPYC), summing to 18 min.", "r²SCAN single point, 2 runs (6 atoms, 400 k-points, spin-polarised, cell with vacuum): 36 to 38 s each on 4 vCPUs (AMD EPYC).", "Together these used 13 vCPU-hours.", "These runs were for 6 cuts of its faces together."]}}